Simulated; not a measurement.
{"formula": "La2Zr2O7", "space_group": "Fd-3m", "property": "the elastic constants, and the bulk, shear and Young's moduli", "method": {"name": "small strains, starting from the crystal as relaxed in PBE+D3", "program": "our DFT code", "run_in": "PBE+D3", "as_run": ["Our DFT code strained the relaxed crystal, in PBE+D3."], "in_general": "The cell is strained slightly along each independent direction, its atoms are relaxed, and the elastic constants are read from the stresses, in the ground state's own method and magnetic order. The moduli are Hill's means for a dense polycrystal at 0 K. They say how a perfect crystal gives at first, and nothing of when it yields or breaks. Our DFT code, VASP or ABINIT gives the forces and stresses, and our own scripts fit the constants to them. Outside our DFT code they also relax the atoms, and they correct VASP's stress for its cutoff."}, "notes": ["Our DFT code strained the relaxed crystal, in PBE+D3."], "values": {"bulk_modulus_in_GPa": 163, "shear_modulus_in_GPa": 85, "Young's_modulus_in_GPa": 218}, "structure": {"origin_choice": 2, "cell": {"a": 10.794}, "sites": [["La", "16c", 0, 0, 0], ["Zr", "16d", 0.5, 0.5, 0.5], ["O", "8a", 0.125, 0.125, 0.125], ["O", "48f", 0.4177, 0.125, 0.125]], "relaxed_in": "PBE+D3", "starting_structure": "a measured one from the Crystallography Open Database"}, "notes_on_the_results": {"notes": ["Elastic constants in GPa (atoms relaxed under strains of about 1%): C₁₁ = 270, C₁₂ = 109, C₄₄ = 88.5.", "A polycrystal, by Hill's mean: bulk modulus 163 GPa, shear modulus 85.3 GPa, Young's modulus 218 GPa, Poisson's ratio 0.28."]}, "run_times": {"this_calculation": ["Our DFT code, PBE+D3 relaxation in a fixed cell for the elastic constants, 2 runs (22 atoms, 4×4×4 k-mesh, 3 steps): 8 s each on 16 vCPUs (AMD EPYC)."]}}